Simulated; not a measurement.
{"material": "amorphous SiO₂/largely crystalline HfO₂ with an oxide layer of 50% Dy and 50% Li", "family": "dipole layers between amorphous silica and largely crystalline hafnia", "design": {"dopant": "Li", "codopant": "Dy", "share": 50}, "added_cations_1e14_per_cm2": {"Dy": 3.63, "Li": 3.63}, "method": "Learned potentials made this structure. NEP89 quenched the two films, and PET-MAD relaxed them, and then, with every mass set to 25 u, melted the middle of the stack at 5000 K, held it at 3200 K for 4.5 ps, cooled it to 1400 K in 9 ps and then to 100 K, and relaxed it. r²SCAN in our DFT code at 500 eV (PAW, Γ point, dipole correction) then relaxed it for up to 12 steps, towards 0.12 eV/Å. Atoms tagged 0 stayed where the potentials put them, and those tagged 2 moved as one body. The undoped stacks' and crystalline oxides' values were calculated beforehand in our DFT code, with the same PAW files. A threshold shift is the vacuum step of a blank, which is the same stack with a layer of HfO₂, less this stack's. The learned potential is poor for open 4f shells, so it melted Y in place of Dy, and only the DFT relaxation tells the two apart. There Dy is trivalent, with its 4f electrons held in the core, so their levels are left out of the gap.", "check_against_measurements": "This method missed its check: for six elements, differences between mean shifts were 0.32 V off, where 0.25 was allowed and predicting no change gives 0.44. That supports a large change's direction, and not its size. The other quantities are unchecked. Measured with Dy alone, in other stacks: about −0.25 V from a 1 nm cap, of which an unknown share reached the interface (Van Elshocht et al., Journal of Vacuum Science and Technology B 27, 209, 2009). No measured shift was compared for Li.", "limits": "There is no silicon channel, gate metal or fixed charge, and the layer was put at the interface by hand. The potentials have no explicit long-range electrostatics. PET-MAD's energies favour large dipoles more than r²SCAN's do, so it probably exaggerates differences between layers. The slab's free faces can set its gap. The melt's height is fixed by an assumed volume for each oxide, which the added thickness mostly repeats.", "note": "This is one small glass. Its step scatters from glass to glass by 0.6 to 1.2 V, depending on the layer, so only the mean of many is a prediction. A state's shares are as our DFT code divides it among the atoms, and another division would give other shares.", "caution": "Some of these results are doubtful; see the notes after them.", "zero_of_the_shifts": "The blank only adds HfO₂ to HfO₂, which should shift nothing, yet its vacuum step lies 0.26 ± 0.05 V from that of the stack with no layer, for an unknown cause. So the zero of these shifts is unsure by about that much, and those from the blank were mostly more negative than the measured ones.", "threshold_shift_of_all_cells_V": {"mean": -0.614, "standard_error": 0.071, "cells": 128, "mean_from_the_stack_with_no_layer": -0.349}, "r2SCAN": {"vacuum_step_hafnia_less_silica_eV": -0.186, "slab_gap_eV": 4.45, "highest_filled_state_shares": {"Si": 0.0, "O": 0.95, "Hf": 0.04, "Li": 0.0, "Dy": 0.0}, "lowest_empty_state_shares": {"Si": 0.2, "O": 0.67, "Hf": 0.03, "Li": 0.09, "Dy": 0.02}, "threshold_shift_V": -1.655, "largest_force_left_eV_per_angstrom": 0.08, "dopants": {"Dy": {"effective_coordination_number": 6.0, "oxygen_bond_angstrom": 2.302, "share_of_its_oxygens_on_Si": 0.27, "share_of_its_oxygens_on_Hf": 0.82}, "Li": {"effective_coordination_number": 2.35, "oxygen_bond_angstrom": 1.89, "share_of_its_oxygens_on_Si": 0.5, "share_of_its_oxygens_on_Hf": 0.8}}, "Si_O_Si_bridges": 42, "oxygens_on_one_Si": 12, "O_O_bonds": 0}, "structure_from_the_learned_potentials": {"cell_angstrom": [10.5, 10.5, 28.0], "elements": "Si O O O O Si Si O O O Si O Si O O Si Si O Si Si O O O O O O O Si O O Si O O O O O O O Si O Si Si O O Si O Si O O O O Si O O O O Si O O O Si O O Si O O Si O O Si Si Si O O O O Hf O O Hf Hf O O O O O Hf O O O O O Hf O O O Hf O O O O O O Hf O O Hf Hf Hf O O O O O Hf O O Hf Hf Hf O O Hf O O Hf O O O O Hf Hf O O Hf O Hf O Hf Hf O Hf Hf O Li Li O Li Dy Li Dy Dy O O O O O O O Dy", "tags": "1111101001001000110101010100110100111100100110101001001000011110010110111121112112111211121211222122111121221212211111122222212121221122221222221111111111111111", "positions_angstrom": [[6.35, 3.5, 11.626], [4.56, 8.019, 11.832], [8.666, 9.45, 12.555], [8.055, 1.475, 13.17], [6.946, 4.351, 12.853], [1.683, 9.349, 5.803], [9.278, 6.688, 9.547], [3.358, 4.165, 8.399], [4.925, 0.256, 5.561], [8.73, 7.76, 10.615], [9.61, 0.079, 5.988], [5.833, 0.377, 8.028], [4.025, 3.036, 11.217], [0.012, 7.313, 8.68], [5.95, 8.423, 5.231], [5.747, 9.278, 8.298], [8.583, 2.23, 9.889], [2.912, 3.55, 12.206], [7.364, 8.308, 6.076], [2.559, 2.19, 15.516], [2.105, 6.207, 7.647], [10.074, 2.87, 10.089], [8.967, 1.576, 5.81], [0.246, 4.067, 12.313], [4.511, 8.769, 7.352], [5.662, 8.921, 9.824], [7.072, 8.589, 7.659], [4.584, 9.181, 5.758], [8.351, 0.799, 10.629], [2.395, 8.3, 10.262], [1.116, 0.447, 8.108], [3.201, 3.706, 15.193], [8.209, 4.13, 6.5], [3.106, 8.949, 5.08], [7.416, 7.029, 12.769], [2.412, 6.638, 12.303], [6.269, 10.211, 12.018], [1.5, 2.114, 14.255], [8.014, 2.541, 6.732], [8.266, 6.064, 8.4], [6.831, 5.813, 13.714], [0.682, 6.831, 7.275], [0.907, 7.991, 6.197], [1.56, 9.672, 12.347], [5.083, 9.461, 11.252], [1.533, 2.036, 8.093], [7.826, 0.278, 12.123], [8.243, 2.182, 8.304], [1.494, 4.881, 9.938], [2.145, 10.183, 7.115], [6.48, 2.259, 6.324], [2.194, 9.794, 10.846], [10.131, 0.107, 7.545], [10.202, 5.732, 6.619], [5.308, 2.288, 12.001], [7.892, 6.78, 5.906], [8.597, 5.654, 6.85], [3.987, 2.076, 7.133], [8.492, 9.428, 5.668], [9.578, 5.413, 10.46], [0.175, 4.271, 10.723], [3.766, 6.305, 9.864], [7.51, 3.25, 10.56], [5.31, 1.259, 6.765], [0.48, 10.253, 5.109], [3.53, 2.234, 9.88], [3.064, 2.584, 8.331], [1.324, 0.044, 9.688], [3.739, 10.367, 11.049], [2.675, 5.5, 8.966], [3.282, 7.26, 11.145], [8.765, 7.841, 12.281], [3.735, 10.467, 19.287], [5.419, 5.149, 17.264], [1.962, 9.201, 21.106], [0.258, 7.704, 18.677], [7.164, 9.209, 17.682], [2.059, 10.26, 17.312], [8.961, 9.201, 21.105], [3.774, 9.43, 16.683], [1.925, 6.496, 18.774], [3.713, 8.875, 22.919], [6.723, 3.091, 15.691], [0.258, 2.54, 18.938], [0.14, 0.083, 19.203], [1.958, 1.228, 20.905], [1.656, 4.177, 13.749], [9.058, 5.283, 17.26], [7.246, 7.818, 19.132], [5.462, 3.949, 21.105], [6.986, 2.534, 18.644], [8.962, 3.953, 21.108], [5.565, 6.543, 18.747], [5.475, 8.001, 17.238], [3.711, 1.182, 22.859], [0.211, 6.434, 22.869], [3.713, 10.314, 21.388], [5.38, 6.052, 14.286], [7.212, 6.433, 22.864], [1.963, 3.953, 21.103], [0.177, 5.232, 19.243], [7.197, 0.032, 19.286], [3.752, 2.429, 18.584], [1.696, 8.003, 13.786], [0.214, 3.623, 22.918], [3.003, 7.661, 17.552], [5.461, 7.728, 22.495], [0.211, 10.316, 21.389], [5.328, 1.252, 18.822], [7.21, 3.623, 22.92], [9.018, 2.773, 17.046], [0.211, 8.876, 22.918], [8.959, 1.229, 20.908], [8.73, 0.052, 17.233], [0.256, 3.912, 17.456], [3.765, 5.602, 19.323], [1.64, 2.346, 16.881], [8.953, 1.419, 18.703], [8.984, 6.669, 18.765], [8.961, 7.729, 22.495], [8.963, 6.48, 20.911], [3.713, 6.433, 22.867], [5.461, 2.477, 22.494], [5.459, 1.228, 20.908], [0.211, 1.183, 22.861], [1.995, 1.251, 18.721], [7.21, 8.874, 22.919], [1.958, 5.125, 17.322], [5.459, 6.476, 20.911], [8.69, 7.888, 17.004], [8.962, 2.478, 22.494], [1.961, 7.73, 22.498], [8.001, 5.436, 14.774], [7.214, 5.3, 19.179], [0.212, 5.068, 21.395], [5.463, 9.199, 21.102], [3.713, 5.066, 21.393], [7.212, 1.182, 22.865], [7.245, 4.027, 17.347], [7.212, 5.065, 21.393], [1.96, 6.48, 20.914], [1.962, 2.478, 22.49], [7.213, 10.316, 21.391], [3.712, 3.624, 22.918], [5.58, 5.738, 9.775], [3.705, 4.163, 18.04], [1.751, 6.096, 14.629], [1.005, 0.746, 13.196], [8.531, 3.14, 14.542], [5.271, 2.015, 15.225], [9.85, 6.444, 15.303], [0.062, 9.321, 17.247], [10.048, 7.276, 13.089], [3.327, 8.436, 14.958], [5.562, 0.036, 17.176], [3.657, 1.015, 15.588], [0.472, 8.44, 15.277], [0.011, 4.214, 15.191], [5.139, 4.289, 10.801], [3.79, 6.095, 15.746]]}, "structure_after_r2SCAN": {"cell_angstrom": [10.5, 10.5, 28.0], "elements": "Si O O O O Si Si O O O Si O Si O O Si Si O Si Si O O O O O O O Si O O Si O O O O O O O Si O Si Si O O Si O Si O O O O Si O O O O Si O O O Si O O Si O O Si O O Si Si Si O O O O Hf O O Hf Hf O O O O O Hf O O O O O Hf O O O Hf O O O O O O Hf O O Hf Hf Hf O O O O O Hf O O Hf Hf Hf O O Hf O O Hf O O O O Hf Hf O O Hf O Hf O Hf Hf O Hf Hf O Li Li O Li Dy Li Dy Dy O O O O O O O Dy", "tags": "1111101001001000110101010100110100111100100110101001001000011110010110111121112112111211121211222122111121221212211111122222212121221122221222221111111111111111", "positions_angstrom": [[6.357, 3.462, 11.573], [4.552, 8.027, 11.819], [8.678, 9.408, 12.529], [8.117, 1.446, 13.072], [6.979, 4.351, 12.745], [1.683, 9.349, 5.803], [9.275, 6.685, 9.534], [3.358, 4.165, 8.399], [4.925, 0.256, 5.561], [8.692, 7.77, 10.555], [9.61, 0.079, 5.988], [5.833, 0.377, 8.028], [4.042, 3.028, 11.159], [0.012, 7.313, 8.68], [5.95, 8.423, 5.231], [5.747, 9.278, 8.298], [8.617, 2.178, 9.87], [2.9, 3.594, 12.069], [7.364, 8.308, 6.076], [2.564, 2.145, 15.312], [2.105, 6.207, 7.647], [10.092, 2.85, 10.024], [8.967, 1.576, 5.81], [0.206, 4.017, 12.248], [4.511, 8.769, 7.352], [5.66, 8.919, 9.819], [7.072, 8.589, 7.659], [4.584, 9.181, 5.758], [8.414, 0.722, 10.565], [2.491, 8.351, 10.146], [1.116, 0.447, 8.108], [3.194, 3.66, 15.016], [8.209, 4.13, 6.5], [3.106, 8.949, 5.08], [7.37, 7.026, 12.68], [2.348, 6.644, 12.131], [6.295, 10.213, 11.984], [1.488, 2.074, 14.07], [8.014, 2.541, 6.732], [8.266, 6.064, 8.4], [6.8, 5.791, 13.611], [0.682, 6.831, 7.275], [0.907, 7.991, 6.197], [1.537, 9.645, 12.261], [5.09, 9.464, 11.25], [1.533, 2.036, 8.093], [7.868, 0.234, 12.06], [8.243, 2.182, 8.304], [1.469, 4.883, 9.893], [2.145, 10.183, 7.115], [6.48, 2.259, 6.324], [2.225, 9.806, 10.801], [10.131, 0.107, 7.545], [10.202, 5.732, 6.619], [5.291, 2.289, 12.0], [7.892, 6.78, 5.906], [8.597, 5.654, 6.85], [3.987, 2.076, 7.133], [8.492, 9.428, 5.668], [9.558, 5.402, 10.434], [0.159, 4.256, 10.671], [3.799, 6.296, 9.825], [7.535, 3.157, 10.556], [5.31, 1.259, 6.765], [0.48, 10.253, 5.109], [3.567, 2.186, 9.842], [3.064, 2.584, 8.331], [1.325, 0.06, 9.679], [3.756, 10.386, 11.061], [2.675, 5.5, 8.966], [3.306, 7.283, 11.066], [8.735, 7.806, 12.213], [3.734, 10.377, 18.994], [5.396, 5.097, 17.029], [1.936, 9.131, 20.847], [0.225, 7.63, 18.416], [7.139, 9.148, 17.421], [2.011, 10.226, 17.074], [8.934, 9.131, 20.846], [3.754, 9.415, 16.514], [1.9, 6.433, 18.539], [3.686, 8.804, 22.66], [6.702, 3.026, 15.474], [0.217, 2.473, 18.704], [0.107, 0.02, 18.959], [1.932, 1.158, 20.646], [1.652, 4.172, 13.64], [9.038, 5.22, 17.058], [7.216, 7.761, 18.878], [5.435, 3.879, 20.846], [6.972, 2.476, 18.396], [8.936, 3.882, 20.849], [5.539, 6.48, 18.514], [5.427, 7.945, 17.004], [3.685, 1.112, 22.6], [0.184, 6.364, 22.61], [3.687, 10.243, 21.129], [5.318, 6.01, 14.093], [7.185, 6.362, 22.605], [1.936, 3.882, 20.844], [0.159, 5.169, 19.003], [7.166, -0.037, 19.027], [3.735, 2.366, 18.358], [1.694, 7.977, 13.657], [0.188, 3.553, 22.659], [2.963, 7.628, 17.349], [5.435, 7.658, 22.236], [0.184, 10.245, 21.13], [5.315, 1.196, 18.572], [7.184, 3.553, 22.661], [9.005, 2.726, 16.784], [0.184, 8.806, 22.659], [8.933, 1.159, 20.649], [8.698, 0.003, 16.987], [0.242, 3.864, 17.246], [3.742, 5.526, 19.063], [1.64, 2.307, 16.672], [8.921, 1.36, 18.452], [8.951, 6.614, 18.534], [8.934, 7.659, 22.236], [8.936, 6.41, 20.652], [3.686, 6.362, 22.608], [5.434, 2.407, 22.235], [5.433, 1.158, 20.649], [0.185, 1.112, 22.602], [1.965, 1.201, 18.478], [7.183, 8.804, 22.66], [1.939, 5.079, 17.084], [5.433, 6.406, 20.652], [8.669, 7.828, 16.761], [8.935, 2.407, 22.235], [1.934, 7.66, 22.24], [7.946, 5.429, 14.695], [7.182, 5.24, 18.934], [0.186, 4.997, 21.137], [5.436, 9.129, 20.844], [3.686, 4.996, 21.134], [7.186, 1.111, 22.606], [7.216, 3.987, 17.115], [7.186, 4.994, 21.134], [1.934, 6.41, 20.655], [1.935, 2.407, 22.232], [7.186, 10.245, 21.132], [3.685, 3.553, 22.66], [5.614, 5.733, 9.725], [3.675, 4.096, 17.768], [1.755, 6.083, 14.482], [0.845, 0.69, 13.096], [8.561, 3.126, 14.41], [5.351, 1.806, 15.032], [9.833, 6.424, 15.169], [0.027, 9.278, 17.041], [10.009, 7.187, 12.968], [3.32, 8.404, 14.787], [5.569, 0.005, 16.903], [3.645, 0.958, 15.38], [0.439, 8.417, 15.085], [0.015, 4.204, 15.037], [5.177, 4.237, 10.698], [3.772, 6.112, 15.599]]}, "notes_on_the_results": {"known_limit": "Where our DFT code holds a lanthanide's 4f shell in the core, it uses pslibrary's PAW files with an added f projector. That projector was set by agreement with VASP, so a repeat in VASP isn't wholly independent. "}, "run_times": ["melt and quench of 2 cells with the learned potential PET-MAD, 64 runs (160 atoms): 2,082 to 7,195 s each on 4 vCPUs (AMD EPYC, Intel Xeon).", "r²SCAN relaxation in our DFT code, 128 runs (160 atoms): 103 to 866 s each on 16 vCPUs (AMD EPYC, Intel Xeon).", "HSE06 single point in our DFT code, 4 runs (160 atoms): 633 to 886 s each on 16 vCPUs (AMD EPYC, Intel Xeon)."]}